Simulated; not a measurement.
{"formula": "Ba5P2O2", "space_group": "Fmmm", "property": "band gap", "method": {"name": "HSE06, without phonons or spin–orbit coupling, but for the values that name the coupling", "program": "dft", "known_error": "In our tests on 150 semiconductors to which it gave 1 to 4 eV, HSE06 missed the measured gap by 0.3 eV on average, and was up to about 1 eV too narrow in ionic ones."}, "notes": ["Coordinates of k are in the reciprocal axes of the conventional cell."], "structure": {"cell": {"a": 10.27, "b": 10.422, "c": 20.815}, "sites": [["Ba", "8f", 0.25, 0.25, 0.25], ["Ba", "8h", 0, 0.1746, 0], ["Ba", "8i", 0, 0, 0.2335], ["Ba", "16n", 0.2157, 0, 0.3905], ["P", "16m", 0, 0.2288, 0.3559], ["O", "8d", 0.25, 0, 0.25], ["O", "8g", 0.1763, 0, 0]], "relaxed_in": "r²SCAN+rVV10", "starting_structure": "a calculated one from the Alexandria database"}, "values": {"band_gap_eV": 1.42, "gap_type": "indirect", "valence_top_at": "zone-boundary point k = (0, 0, 1)", "conduction_bottom_at": "Γ", "least_direct_gap_eV": 1.51, "least_direct_gap_at": "Γ", "band_gap_with_spin_orbit_eV": 1.42}, "ground_state": {"method": "r²SCAN+rVV10", "program": "dft", "energy_above_hull_meV_per_atom": 30, "band_gap_eV": 0.97, "magnetic_order": "none"}, "notes_on_the_results": {"notes": ["Spin–orbit coupling doesn't change the gap in r²SCAN on this structure, and so is taken not to change HSE06's.", "The remaining notes are on the crystal's structure and ground state.", "Another structure of this formula, one from Alexandria in space group Ima2, lies 10 meV per atom below the crystal."]}, "run_times": {"this_property": ["HSE06 single point with band energies (18 atoms, 32 k-points, bands at 3 k-points): 21 s on 32 vCPUs (AMD EPYC).", "r²SCAN single point, 2 runs (18 atoms): 14 s (32 k-points) and 22 s (75 k-points) on 4 vCPUs (AMD EPYC).", "r²SCAN single point with band energies, 2 runs (18 atoms, 32 k-points): 10 s (bands at 28 k-points) and 12 s (bands at 16 k-points) on 16 vCPUs (AMD EPYC).", "r²SCAN single point with band energies (18 atoms, 32 k-points, bands at 10 k-points): 21 s on 4 vCPUs (AMD EPYC).", "r²SCAN+SOC single point with band energies (18 atoms, 32 k-points, with a search for the band edges over many further k-points): 34 s on 16 vCPUs (AMD EPYC).", "Together these used 30 vCPU-minutes.", "Of these, the runs added for a study of the band edges with spin–orbit coupling (methods run: r²SCAN, r²SCAN+SOC) used 19 vCPU-minutes.", "A calculation may also rest on runs that weren't added for it."]}}